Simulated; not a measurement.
{"formula": "Rb2Ag2CaBr6", "space_group": "C2/m", "property": "band gap", "method": {"name": "HSE06, without phonons or spin–orbit coupling, but for the values that name the coupling", "program": "dft", "known_error": "In our tests on 80 compounds of Cu or Ag, HSE06 missed the measured gap by 0.35 eV on average, and was usually too narrow."}, "notes": ["Coordinates of k are in the reciprocal axes of the conventional cell."], "structure": {"cell": {"a": 14.554, "b": 7.717, "c": 7.579, "beta": 120}, "sites": [["Rb", "4i", 0.2458, 0, 0.6964], ["Ag", "4i", 0.4247, 0, 0.2917], ["Ca", "2a", 0, 0, 0], ["Br", "4i", 0.2218, 0, 0.1202], ["Br", "8j", 0.0577, 0.2526, 0.3148]], "relaxed_in": "r²SCAN+rVV10", "starting_structure": "a calculated one from the Alexandria database"}, "values": {"band_gap_eV": 3.75, "gap_type": "indirect", "valence_top_at": "zone-boundary point k = (0, 0, 0.5)", "conduction_bottom_at": "Γ", "least_direct_gap_eV": 3.88, "least_direct_gap_at": "Γ", "band_gap_with_spin_orbit_eV": 3.74}, "ground_state": {"method": "r²SCAN+rVV10", "program": "dft", "energy_above_hull_meV_per_atom": 68, "band_gap_eV": 2.99, "magnetic_order": "none"}, "notes_on_the_results": {"notes": ["The gap with spin–orbit coupling is HSE06's, less the 0.01 eV that the coupling takes from the gap in r²SCAN on this structure."]}, "run_times": {"this_property": ["HSE06 single point with band energies (11 atoms, 3×3×3 k-mesh, bands at 5 k-points): 17 s on 16 vCPUs (Intel Xeon).", "r²SCAN single point, 2 runs (11 atoms): 14 s (3×3×3 k-mesh) and 17 s (120 k-points) on 4 vCPUs (Intel Xeon).", "r²SCAN single point with band energies (11 atoms, 3×3×3 k-mesh, bands at 66 k-points): 11 s on 16 vCPUs (Intel Xeon).", "r²SCAN single point with band energies (11 atoms, 3×3×3 k-mesh, bands at 21 k-points): 12 s on 4 vCPUs (Intel Xeon).", "r²SCAN+SOC single point with band energies (11 atoms, 3×3×3 k-mesh, with a search for the band edges over many further k-points): 12 s on 16 vCPUs (AMD EPYC).", "Together these used 14 vCPU-minutes.", "Of these, the runs added for a study of the band edges with spin–orbit coupling (methods run: r²SCAN, r²SCAN+SOC) used 9.0 vCPU-minutes.", "A calculation may also rest on runs that weren't added for it."]}}